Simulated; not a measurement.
{"formula": "K2UF6", "space_group": "P-62m", "property": "altermagnetism and spin splitting", "method": {"name": "r²SCAN+U (U = 1 eV on uranium)", "program": "dft", "known_error": "Its classing of a given order agreed with a second analysis for all 137 antiferromagnets in our tests, so it is as sure as the calculated order and structure."}, "notes": ["The values leave out spin–orbit coupling.", "The remaining notes are on the crystal's structure and ground state.", "The moments on uranium are the spins alone, without the orbital moment, which opposes the spin and is usually as large or larger. The real moments on uranium, and their order, may be quite different, or they may vanish.", "In our tests on UO₂, CeO₂ and CeF₃, the gap in r²SCAN+U was about 1 to 3 eV too narrow (against the measured gaps in Chen and Kaltsoyannis, J. Phys. Chem. C 126, 11426, 2022; Lukens et al., Chemical Science, 2023; and Itoh et al., Journal of Luminescence, 2009).", "With spin–orbit coupling a gap in r²SCAN+U is usually too narrow, so it needn't be nearer the real one than the gap without.", "r²SCAN+U can choose the wrong magnetic order, or give one to a crystal that really has none."], "values": {"is_altermagnet": false, "largest_spin_moment_within_a_sphere_μB": 1.7}, "structure": {"cell": {"a": 6.548, "c": 3.713}, "sites": [["K", "2c", "1/3", "2/3", 0], ["U", "1b", 0, 0, 0.5], ["F", "3f", 0.2272, 0, 0], ["F", "3g", 0.6536, 0, 0.5]], "relaxed_in": "r²SCAN+U (U = 1 eV on uranium)", "starting_structure": "a measured one from the Crystallography Open Database"}, "ground_state": {"method": "r²SCAN+U", "program": "dft", "energy_above_hull_meV_per_atom": 0, "magnetic_order": "antiferromagnetic"}, "notes_on_the_results": {"notes": ["In the calculated order, spins are opposed in all of the U–U pairs at 3.71 Å. The real crystal's pattern can be another.", "It isn't an altermagnet, since a translation takes one spin's atoms to the other's, which makes the two spins' bands the same at every k-point. None of the orders that were searched is one."]}}